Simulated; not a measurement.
{"formula": "CuAlOTe", "space_group": "P4/nmm", "property": "plasma frequency and Fermi velocity", "method": {"name": "r²SCAN", "program": "The DFT code and BoltzTraP2 26.3.1", "known_error": "In our tests on 28 metals, its plasma frequencies missed the measured ones by 13% in the median and were mostly too high, most of all in the magnets Fe and FeSn, at 1.7 and 2.6 times the measured."}, "notes": ["BoltzTraP2 interpolated the bands from 570 irreducible k-points. The sums over the Fermi surface are at 300 K, without spin–orbit coupling. The plasma frequency is Drude's, unscreened. All electrons are taken to have one mean free path λ, which isn't calculated. Correlations that make electrons heavier are left out.", "These are the figures of the magnetic order that is given, and can change much with that order."], "structure": {"origin_choice": 2, "cell": {"a": 3.589, "c": 9.859}, "sites": [["Cu", "2a", 0.75, 0.25, 0], ["Al", "2c", 0.25, 0.25, 0.4225], ["O", "2b", 0.75, 0.25, 0.5], ["Te", "2c", 0.25, 0.25, 0.8072]], "relaxed_in": "r²SCAN", "starting_structure": "a calculated one from the Open Quantum Materials Database"}, "values": {"plasma_frequency_eV": 4.74, "rms_fermi_velocity_1e5_m_per_s": 7.79, "resistivity_times_mean_free_path_1e-16_ohm_m2": 17.6, "lowest_plasma_frequency_eV": 0.54, "highest_plasma_frequency_eV": 5.8, "resistivity_times_mean_free_path_along_best_axis_1e-16_ohm_m2": 11.8, "resistivity_times_mean_free_path_along_worst_axis_1e-16_ohm_m2": null}, "ground_state": {"method": "r²SCAN", "program": "dft", "energy_above_hull_meV_per_atom": 461, "magnetic_order": "antiferromagnetic", "kind_of_order_is_decided_in_this_method": false}, "notes_on_the_results": {"notes": ["The plasma frequency is 5.80 eV in the ab plane and 0.54 along c, with a root mean square of 4.74. On their own k-mesh, these sums have 0.23 states per eV and atom at the Fermi level.", "The resistivity times λ is 11.8 × 10⁻¹⁶ Ω m² in the ab plane and 1000 along c, with a harmonic mean of 17.6. A product of over 999 isn't given as a value, since it is only rough, and the k-mesh's noise can make it far too low.", "The remaining notes are on the crystal's structure and ground state.", "The magnetic order is undecided, since the lowest states are too close to rank with confidence. Each spin is spread over several atoms or lies between them. The spin density's absolute value adds up to 0.52 μB per formula unit, and the moments within atomic spheres, without their signs, to 0.10. The state that counts as parallel spins has a net moment of 0.46 μB per formula unit. DFT often gives a metal weak moments that the real one lacks, so this one's may not be real."]}, "run_times": {"this_property": ["r²SCAN single point with band energies, 3 runs (16 atoms, 392 k-points, spin-polarised): from 2.1 min (bands at 102 k-points) to 2.8 min (bands at 45 k-points) on 4 vCPUs (Intel Xeon), summing to 7.4 min.", "r²SCAN single point with band energies, 5 runs (16 atoms, 392 k-points, spin-polarised): from 42 s (bands at 285 k-points) to 2.8 min (bands at 320 k-points) on 16 vCPUs (Intel Xeon), summing to 6.7 min.", "BoltzTraP2, band interpolation and Boltzmann transport, 4 runs (16 atoms): from 12 s (14 bands, 45 irreducible k-points) to 19 s (14 bands, 570 irreducible k-points) on 4 vCPUs, summing to 63 s.", "Together these used 2.3 vCPU-hours."]}}